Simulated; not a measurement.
{"material": "amorphous SiO₂/largely crystalline HfO₂ with an oxide layer of Pm, at 3.6×10¹⁴ cations/cm²", "family": "thinner and thicker dipole layers between amorphous silica and largely crystalline hafnia", "design": {"dopant": "Pm", "codopant": null, "share": 50, "cations": 4}, "added_cations_1e14_per_cm2": {"Pm": 3.63}, "method": "Learned potentials made this structure. NEP89 quenched the two films, and PET-MAD relaxed them, and then, with every mass set to 25 u, melted the middle of the stack at 5000 K, held it at 3200 K for 4.5 ps, cooled it to 1400 K in 9 ps and then to 100 K, and relaxed it. r²SCAN in our DFT code at 500 eV (PAW, Γ point, dipole correction) then relaxed it for up to 12 steps, towards 0.12 eV/Å. Atoms tagged 0 stayed where the potentials put them, and those tagged 2 moved as one body. The undoped stacks' and crystalline oxides' values were calculated beforehand in our DFT code, with the same PAW files. A threshold shift is the vacuum step of a blank, which is the same stack with a layer of HfO₂, less this stack's. The learned potential is poor for open 4f shells, so it melted La in place of Pm, and only the DFT relaxation tells the two apart. There Pm is trivalent, with its 4f electrons held in the core, so their levels are left out of the gap. The blank's layer has as many cations as this one. What HSE06 adds to the blank is taken from a blank with eight. No cell was tested for whether bonds still join the silica to the hafnia.", "check_against_measurements": "At this dose the method failed its check. With La, Al and Y, mean shifts from the blank were 0.165 V off, where predicting no shift gives 0.166, though the three came out in the measured order. From the stack with no layer, which wasn't the check's zero, they were 0.05 V off. The measured values were interpolated or scaled from other doses, and the other elements and quantities are unchecked at this one. No measured shift was compared for Pm.", "limits": "There is no silicon channel, gate metal or fixed charge, and the layer was put at the interface by hand. The potentials have no explicit long-range electrostatics. PET-MAD's energies favour large dipoles more than r²SCAN's do, so it probably exaggerates differences between layers. The slab's free faces can set its gap. The melt's height is fixed by an assumed volume for each oxide, which the added thickness mostly repeats.", "note": "This is one small glass. Its step scatters from glass to glass by 0.6 to 1.2 V, depending on the layer, so only the mean of many is a prediction. A state's shares are as our DFT code divides it among the atoms, and another division would give other shares.", "caution": "Some of these results are doubtful; see the notes after them.", "zero_of_the_shifts": "The blank only adds HfO₂ to HfO₂, which should shift nothing, yet its vacuum step lies 0.21 ± 0.05 V from that of the stack with no layer, for an unknown cause. So the zero of these shifts is unsure by about that much, and those from the blank were mostly more negative than the measured ones.", "threshold_shift_of_all_cells_V": {"mean": -0.421, "standard_error": 0.082, "cells": 128, "mean_from_the_stack_with_no_layer": -0.207}, "r2SCAN": {"vacuum_step_hafnia_less_silica_eV": -1.266, "slab_gap_eV": 4.179, "highest_filled_state_shares": {"O": 0.95, "Si": 0.02, "Hf": 0.02, "Pm": 0.01}, "lowest_empty_state_shares": {"O": 0.39, "Si": 0.0, "Hf": 0.61, "Pm": 0.0}, "threshold_shift_V": -0.347, "largest_force_left_eV_per_angstrom": 0.458, "dopants": {"Pm": {"effective_coordination_number": 5.46, "oxygen_bond_angstrom": 2.367, "share_of_its_oxygens_on_Si": 0.73, "share_of_its_oxygens_on_Hf": 0.55}}, "Si_O_Si_bridges": 40, "oxygens_on_one_Si": 17, "O_O_bonds": 0}, "structure_from_the_learned_potentials": {"cell_angstrom": [10.5, 10.5, 28.0], "elements": "O O O O O O Si O O O O Si O Si O O O O O O Si Si O O O Si O O Si Si O O Si O O O Si Si O O O Si O Si O Si O O O O O Si Si Si O O Si Si O Si O Si O Si O O O Si O O O Si O Hf Hf O O Hf O Hf Hf O O Hf O O Hf O O O O O Hf Hf Hf O O O O O O Hf O Hf O O O Hf O Hf O Hf Hf Hf O O Hf O O O O O O Hf O O O O O O O O Hf O O O Hf Hf O O Hf Hf O O O O O Pm O O O Pm Pm Pm", "tags": "0111001010010010101010111001010000101100101101000110011100100100110111011222112211222222211111112221222212221112211111212111122211211221212221111111111111", "positions_angstrom": [[5.513, 0.102, 5.62], [9.443, 0.696, 9.856], [8.648, 8.76, 11.778], [6.474, 7.289, 10.398], [1.048, 9.253, 6.383], [4.401, 6.578, 8.508], [4.374, 3.5, 9.812], [0.268, 1.223, 5.579], [7.718, 6.418, 12.471], [9.171, 1.807, 7.565], [7.974, 6.078, 5.451], [5.167, 1.182, 15.311], [6.774, 4.021, 6.429], [9.333, 6.546, 8.192], [0.092, 0.168, 12.598], [2.059, 8.61, 8.697], [8.059, 0.696, 12.168], [5.366, 3.629, 8.51], [9.2, 6.366, 9.762], [2.837, 3.448, 9.07], [5.187, 7.675, 9.467], [8.251, 4.642, 6.229], [3.215, 5.123, 12.635], [4.448, 2.354, 11.019], [6.057, 2.292, 16.067], [6.03, 10.327, 8.634], [4.247, 4.987, 6.466], [6.619, 0.244, 10.097], [10.263, 1.562, 8.717], [2.442, 8.338, 10.233], [8.074, 7.434, 7.638], [4.642, 2.486, 6.211], [9.298, 1.867, 5.945], [9.106, 3.44, 5.507], [7.759, 2.655, 10.312], [2.879, 0.58, 6.119], [1.251, 7.049, 14.531], [1.895, 5.704, 11.94], [4.71, 0.629, 8.093], [7.489, 8.835, 5.524], [10.364, 7.185, 15.389], [4.408, 0.924, 6.503], [2.088, 6.898, 10.83], [1.512, 0.407, 11.816], [7.22, 0.104, 7.58], [3.945, 5.886, 15.378], [5.75, 8.758, 8.397], [9.016, 5.047, 7.618], [2.831, 7.26, 6.563], [1.589, 1.786, 10.957], [1.753, 9.591, 10.933], [1.318, 0.357, 6.499], [1.547, 7.996, 7.29], [1.544, 3.202, 10.117], [0.919, 6.335, 13.085], [1.259, 4.443, 11.109], [7.268, 7.373, 6.204], [4.265, 6.544, 6.886], [6.135, 8.691, 12.561], [5.257, 3.793, 6.898], [1.049, 0.831, 8.036], [7.274, 7.829, 11.851], [5.643, 7.14, 6.244], [7.098, 10.354, 5.968], [4.956, 4.708, 10.738], [4.088, 8.485, 10.391], [0.276, 7.023, 7.572], [8.021, 1.135, 10.575], [7.487, 9.711, 17.006], [0.219, 3.023, 9.222], [8.124, 0.929, 5.307], [9.075, 10.01, 12.75], [4.056, 0.529, 16.436], [0.383, 2.054, 22.263], [0.384, 7.309, 22.261], [5.636, 3.207, 22.684], [5.71, 7.35, 17.999], [5.521, 3.555, 17.551], [9.138, 8.459, 22.686], [9.135, 9.894, 21.157], [0.194, 0.675, 18.442], [9.064, 3.766, 15.396], [2.129, 8.457, 22.687], [7.383, 7.31, 22.266], [7.383, 0.805, 20.676], [3.883, 0.805, 20.674], [2.134, 4.643, 21.164], [5.634, 8.458, 22.693], [9.134, 6.016, 22.634], [5.511, 10.047, 18.996], [3.618, 2.765, 17.924], [2.151, 7.422, 18.354], [4.748, 3.785, 12.702], [9.18, 8.656, 16.084], [7.365, 0.519, 18.544], [7.448, 7.489, 15.62], [7.387, 3.531, 20.869], [3.884, 6.056, 20.679], [0.387, 6.048, 20.681], [6.67, 3.959, 12.731], [0.385, 3.522, 20.872], [3.883, 7.307, 22.265], [5.631, 0.767, 22.631], [2.133, 9.892, 21.156], [3.958, 5.137, 16.921], [0.384, 8.772, 20.863], [2.137, 6.014, 22.635], [5.635, 4.647, 21.16], [8.999, 9.641, 14.321], [4.001, 0.856, 18.533], [0.434, 5.008, 17.095], [5.633, 9.895, 21.162], [9.138, 4.645, 21.163], [7.422, 6.234, 18.52], [4.945, 4.895, 14.587], [8.728, 1.862, 17.97], [5.96, 8.583, 16.169], [9.136, 7.307, 17.977], [2.132, 3.204, 22.692], [7.292, 4.725, 17.17], [3.884, 3.53, 20.875], [4.512, 7.375, 15.515], [2.319, 5.92, 15.22], [3.797, 6.371, 18.634], [5.578, 4.969, 19.086], [9.133, 0.764, 22.63], [3.885, 8.778, 20.876], [0.383, 0.798, 20.678], [4.711, 1.911, 13.908], [5.896, 2.028, 18.719], [7.383, 6.057, 20.682], [5.756, 10.228, 14.833], [0.453, 6.329, 18.557], [9.134, 3.206, 22.689], [5.632, 6.016, 22.634], [0.642, 2.531, 17.806], [7.384, 2.061, 22.259], [2.069, 3.711, 16.945], [7.383, 8.779, 20.875], [2.132, 0.762, 22.628], [3.883, 2.057, 22.26], [9.316, 3.67, 17.273], [2.142, 0.066, 18.866], [0.078, 10.062, 16.767], [2.08, 2.561, 15.448], [1.915, 8.505, 14.482], [9.115, 10.078, 19.131], [7.539, 4.88, 10.562], [9.131, 4.923, 19.042], [2.693, 0.415, 12.909], [2.217, 4.96, 19.033], [1.856, 0.222, 15.103], [5.046, 0.105, 12.3], [7.569, 5.177, 14.494]]}, "structure_after_r2SCAN": {"cell_angstrom": [10.5, 10.5, 28.0], "elements": "O O O O O O Si O O O O Si O Si O O O O O O Si Si O O O Si O O Si Si O O Si O O O Si Si O O O Si O Si O Si O O O O O Si Si Si O O Si Si O Si O Si O Si O O O Si O O O Si O Hf Hf O O Hf O Hf Hf O O Hf O O Hf O O O O O Hf Hf Hf O O O O O O Hf O Hf O O O Hf O Hf O Hf Hf Hf O O Hf O O O O O O Hf O O O O O O O O Hf O O O Hf Hf O O Hf Hf O O O O O Pm O O O Pm Pm Pm", "tags": "0111001010010010101010111001010000101100101101000110011100100100110111011222112211222222211111112221222212221112211111212111122211211221212221111111111111", "positions_angstrom": [[5.513, 0.102, 5.62], [9.404, 0.73, 9.838], [8.652, 8.86, 11.531], [6.46, 7.223, 10.311], [1.048, 9.253, 6.383], [4.401, 6.578, 8.508], [4.345, 3.485, 9.767], [0.268, 1.223, 5.579], [7.78, 6.491, 12.325], [9.171, 1.807, 7.565], [7.974, 6.078, 5.451], [4.989, 1.133, 15.029], [6.774, 4.021, 6.429], [9.333, 6.546, 8.192], [0.065, 0.195, 12.562], [2.059, 8.61, 8.697], [8.037, 0.819, 12.086], [5.366, 3.629, 8.51], [9.189, 6.337, 9.759], [2.837, 3.448, 9.07], [5.163, 7.684, 9.449], [8.251, 4.642, 6.229], [3.316, 5.434, 12.961], [4.496, 2.313, 10.918], [5.967, 1.966, 16.007], [6.03, 10.327, 8.634], [4.247, 4.987, 6.466], [6.586, 0.305, 10.081], [10.263, 1.562, 8.717], [2.441, 8.29, 10.22], [8.074, 7.434, 7.638], [4.642, 2.486, 6.211], [9.298, 1.867, 5.945], [9.106, 3.44, 5.507], [7.731, 2.752, 10.191], [2.879, 0.58, 6.119], [1.085, 7.277, 14.379], [1.978, 5.757, 12.0], [4.71, 0.629, 8.093], [7.489, 8.835, 5.524], [10.234, 7.462, 15.266], [4.408, 0.924, 6.503], [2.246, 6.799, 10.781], [1.484, 0.33, 11.731], [7.22, 0.104, 7.58], [3.749, 5.818, 14.71], [5.75, 8.758, 8.397], [9.016, 5.047, 7.618], [2.831, 7.26, 6.563], [1.598, 1.658, 10.81], [1.622, 9.428, 10.968], [1.318, 0.357, 6.499], [1.547, 7.996, 7.29], [1.587, 3.154, 10.131], [0.854, 6.466, 12.932], [1.605, 4.32, 11.291], [7.268, 7.373, 6.204], [4.265, 6.544, 6.886], [6.179, 8.729, 12.391], [5.257, 3.793, 6.898], [1.049, 0.831, 8.036], [7.322, 7.888, 11.682], [5.643, 7.14, 6.244], [7.098, 10.354, 5.968], [4.723, 4.748, 10.716], [4.083, 8.54, 10.376], [0.276, 7.023, 7.572], [7.978, 1.24, 10.504], [7.136, 9.847, 16.511], [0.226, 3.037, 9.269], [8.124, 0.929, 5.307], [9.005, 10.074, 12.578], [3.68, 0.675, 15.95], [0.036, 2.403, 21.677], [0.036, 7.658, 21.675], [5.289, 3.556, 22.099], [5.266, 7.648, 17.45], [5.205, 3.833, 16.983], [8.79, 8.808, 22.1], [8.787, 10.243, 20.571], [-0.166, 1.024, 17.961], [8.827, 3.918, 14.885], [1.781, 8.805, 22.101], [7.036, 7.659, 21.68], [7.036, 1.154, 20.091], [3.535, 1.154, 20.089], [1.786, 4.992, 20.578], [5.287, 8.807, 22.108], [8.787, 6.365, 22.049], [5.173, 10.395, 18.425], [3.295, 3.021, 17.232], [1.851, 7.734, 17.747], [4.744, 3.742, 12.585], [8.951, 8.92, 15.944], [6.942, 0.897, 17.884], [7.319, 7.374, 15.666], [7.04, 3.88, 20.284], [3.536, 6.405, 20.093], [0.039, 6.396, 20.096], [6.606, 4.064, 12.514], [0.038, 3.871, 20.286], [3.536, 7.656, 21.68], [5.283, 1.116, 22.045], [1.785, 10.241, 20.57], [3.737, 5.362, 16.436], [0.036, 9.12, 20.277], [1.789, 6.363, 22.05], [5.288, 4.996, 20.574], [8.73, 9.626, 14.081], [3.666, 1.206, 18.026], [0.103, 5.233, 16.583], [5.286, 10.244, 20.576], [8.79, 4.994, 20.578], [7.146, 6.481, 17.878], [4.893, 4.544, 14.573], [8.48, 2.184, 17.602], [5.72, 8.53, 15.675], [8.904, 7.663, 17.714], [1.784, 3.553, 22.107], [7.028, 4.869, 16.63], [3.537, 3.879, 20.289], [4.596, 7.192, 14.65], [2.079, 6.088, 15.067], [3.456, 6.636, 18.048], [5.303, 5.268, 18.483], [8.785, 1.113, 22.044], [3.537, 9.127, 20.291], [0.036, 1.146, 20.092], [4.768, 1.945, 13.633], [5.471, 2.44, 18.359], [7.035, 6.406, 20.096], [5.425, 10.18, 14.443], [0.195, 6.621, 17.975], [8.787, 3.555, 22.104], [5.284, 6.365, 22.048], [0.386, 2.766, 17.118], [7.037, 2.41, 21.673], [1.786, 4.017, 16.265], [7.035, 9.127, 20.289], [1.785, 1.111, 22.042], [3.535, 2.406, 21.674], [9.064, 3.901, 16.773], [1.804, 0.396, 18.35], [-0.159, 10.359, 16.311], [1.863, 2.851, 14.784], [1.812, 8.684, 14.29], [8.725, 10.395, 18.527], [7.481, 4.95, 10.497], [8.764, 5.217, 18.459], [2.708, 0.397, 12.763], [1.882, 5.265, 18.468], [1.615, 0.436, 14.829], [4.983, 0.09, 12.132], [7.327, 5.342, 14.267]]}, "notes_on_the_results": {"known_limit": "Where our DFT code holds a lanthanide's 4f shell in the core, it uses pslibrary's PAW files with an added f projector. That projector was set by agreement with VASP, so a repeat in VASP isn't wholly independent. "}, "run_times": ["melt and quench of 2 cells with the learned potential PET-MAD, 64 runs (154 atoms): 2,827 to 5,290 s each on 4 vCPUs (AMD EPYC).", "r²SCAN relaxation in our DFT code, 128 runs (154 atoms): 116 to 854 s each on 16 vCPUs (AMD EPYC, Intel Xeon).", "HSE06 single point in our DFT code, 4 runs (154 atoms): 492 to 603 s each on 16 vCPUs (AMD EPYC)."]}